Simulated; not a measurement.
{"formula": "InGaHfF6", "space_group": "C2", "property": "surface energy and band edges", "of": {"face": "(1 1 1)", "terminations": ["F, with Ga at 0.42 Å, F at 0.81 Å and In at 0.99 Å beneath it as cut", "F, with F at 0.92 Å and HfF2 at 1.78 Å beneath it as cut"]}, "method": {"name": "r²SCAN on a slab", "program": "dft"}, "notes": ["The slab's two sides differ, so its energy and stress are their means, and any pair of numbers is in the order of the terminations.", "The slab is bare and stoichiometric. A learned potential (PET-OMat) chose its cut.", "The values leave out spin–orbit coupling.", "The remaining notes are on the crystal's structure and ground state.", "The gap of a halide in r²SCAN is typically 25 to 35% too narrow, by our tests."], "caution": "Some of these results are doubtful; see the notes after them.", "values": {"mean_surface_energy_J_per_m2": null, "ionisation_energy_eV": null, "electron_affinity_eV": null}, "structure": {"cell": {"a": 6.009, "b": 11.808, "c": 5.027, "beta": 87.19}, "sites": [["In", "2a", 0, 0, 0], ["Ga", "2b", 0, 0.348, 0.5], ["Hf", "2b", 0, 0.6941, 0.5], ["F", "4c", 0.1229, 0.5785, 0.2514], ["F", "4c", 0.1261, 0.8201, 0.2625], ["F", "4c", 0.2034, 0.2063, 0.3262]], "relaxed_in": "r²SCAN", "starting_structure": "a calculated one from the Alexandria database", "slab": {"atoms": 45, "thickness_A": 18.7, "surface_cell": {"a": 6.62, "b": 7.64, "gamma": 70.0}}}, "ground_state": {"method": "r²SCAN", "program": "dft", "energy_above_hull_meV_per_atom": 167, "magnetic_order": "none"}, "notes_on_the_results": {"notes": ["As cut, the slab has an electric field inside, from a polar cut or from charge that passes between its sides, and it wasn't relaxed. Another termination of this face needn't have one. Such a field tilts a slab's levels, and makes its energy depend on its thickness. So its figures are unreliable, and none is given as a value.", "The cut breaks 2.1 Ga–F (2.23 Å) and 2.1 In–F (2.63 Å) bonds per nm², besides 2.1 Ga–F (2.62 Å) contacts, for the two new faces together.", "The remaining notes are on the crystal's structure and ground state.", "The crystal's relaxation moved far from the starting structure."], "on_the_method": {"known_error": "None applies, since it gives no value."}}, "run_times": {"this_property": ["The learned potential PET-OMat, first guess at the structure, which DFT may not use (9 atoms): 10 s on 4 vCPUs (AMD EPYC).", "The learned potential PET-OMat, screening and relaxations of candidate slabs, 6 runs (at most 128 atoms): from 83 s (1 face) to 8.0 min (14 faces) on 16 vCPUs, summing to 21 min.", "r²SCAN single point, 16 runs: from 16 s (45 atoms, 9 k-points, cell with vacuum) to 13 min (90 atoms, 35 k-points, cell with vacuum) on 16 vCPUs, summing to 27 min.", "r²SCAN single point, 7 runs: from 14 s (9 atoms, 64 k-points) to 43 s (18 atoms, 42 k-points) on 4 vCPUs, summing to 2.5 min.", "r²SCAN relaxation in a fixed cell, 4 runs (cell with vacuum): from 31 s (45 atoms, 4 k-points, 10 steps) to 2.8 min (63 atoms, 4 k-points, 37 steps) on 16 vCPUs, summing to 5.5 min.", "r²SCAN single point with band energies (63 atoms, 9 k-points, bands at 20 k-points, cell with vacuum): 3.1 min on 16 vCPUs (Intel Xeon).", "r²SCAN single point with band energies, 2 runs (9 atoms, bands at 1 k-point): 8 s (36 k-points) and 9 s (45 k-points) on 4 vCPUs (AMD EPYC).", "HSE06 single point with band energies (9 atoms, 36 k-points, bands at 3 k-points): 12 s on 16 vCPUs (AMD EPYC).", "Together these used 15 vCPU-hours.", "These runs were for 9 cuts of its faces together."]}}